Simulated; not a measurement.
{"material": "amorphous As₁₉Se₈₁", "family": "infrared chalcogenide glasses", "design": {"base": "Se", "second": "As", "second_percent": 19, "third": null, "third_percent": 0, "fourth": null, "fourth_percent": 0}, "nominal_atomic_percent": {"As": 19.0, "Se": 81.0}, "method": "One cell of this glass, which learned potentials quenched from the melt and DFT then relaxed. One cell's values scatter about the glass's. The melts were cooled under a load, which was chosen to bring six trial glasses near their measured densities. So fast a quench leaves more disorder than a real glass has, and the composition may really crystallise or unmix. VASP then calculated the cells in r²SCAN+rVV10 at one k-point, without spin. A cell counts as relaxed if no force is over 0.15 eV/Å. A learned potential proposes how the ions follow a strain or a field, and directions in which it slides are pinned. That can leave one cell's modulus a fifth too high. The moduli are Voigt's averages, an upper bound. Neighbours are counted within 0.4 Å of the sum of their covalent radii but not across four-membered rings, and their means are over the atoms. The mean bond length averages each kind of bond's median. The formation energy is from the elements' crystals and molecules, whose runs had their own cutoff and k-meshes, with no correction. The electrons' responses are plain r²SCAN's. The spectrum is of independent electrons on a finer mesh, with the empty bands raised by HSE06's shift. Tauc's line is fitted where α is 100,000 to 400,000 per cm. The index is at 1550 nm, from that spectrum alone. The index leaves out the defects' absorption, below the Tauc gap or under 0.25 eV in r²SCAN. A nearly gapless cell's index can be a fifth from the others'.", "check_against_measurements": {"summary": "Against measurements on chalcogenide films and glasses, this method's mean error, and its root-mean-square error in a change, were: density 3% low and 4% (32 cases, and 1 with no value); Young's modulus 14% low and 20% (32 cases); index 7% high and 11% (18 cases); dielectric constant κ 4% high and 24% (8 cases, and 2 with no value); Tauc gap 22% low and 29% (27 cases). Over amorphous materials of all sorts, they were 1% high and 2% for 50 bond lengths, and 1% high and 13% for 53 coordination numbers. Between like materials the Tauc gap did no better than predicting no change. There were too few cases to judge dielectric constant κ. No formation energy or thermal conductivity was compared.", "properties": {"density": {"bar": "met", "least_change_taken_as_resolved": "10%"}, "Young's modulus": {"bar": "missed, with an error in a change of 20%, against a bar of 13% and 44% for predicting no change", "least_change_taken_as_resolved": "22%"}, "refractive index": {"bar": "missed, with an error in a change of 11%, against a bar of 3.5% and 22% for predicting no change", "least_change_taken_as_resolved": "13%"}, "mean bond length": {"bar": "missed, with an error in a change of 2.7% among films, against a bar of 2% and 22% for predicting no change", "least_change_taken_as_resolved": "4%"}, "mean coordination number": {"bar": "missed, with an error in a change of 13% (15% among films), against a bar of 10% and 69% for predicting no change", "least_change_taken_as_resolved": "17%"}}, "failed": {"Tauc gap, between like materials": "an error in a change of 29%, against a bar of 9% and 24% for predicting no change"}}, "atoms_in_the_cell": {"As": 20, "Se": 83}, "density_g_per_cm3": 4.348, "youngs_modulus_gpa": 14.652, "mean_coordination": 2.214, "mean_bond_length_angstrom": 2.392, "formation_energy_ev_per_atom": 0.038, "bulk_modulus_gpa": 12.375, "shear_modulus_gpa": 5.624, "failures": [], "structure_from_the_learned_potential": {"cubic_cell_side_angstrom": 14.506, "positions_angstrom": {"As": [[14.252, 7.536, 0.917], [0.542, 8.087, 5.858], [10.353, 4.269, 9.411], [13.376, 7.348, 11.673], [9.9, 10.505, 0.73], [1.82, 9.303, 2.991], [0.57, 13.644, 9.32], [3.837, 12.57, 7.162], [12.454, 13.411, 11.937], [4.575, 12.46, 12.309], [3.529, 1.825, 5.824], [11.56, 0.001, 6.573], [7.706, 12.479, 13.155], [11.978, 5.952, 6.394], [4.23, 4.527, 9.302], [5.226, 8.63, 1.64], [13.156, 10.507, 13.553], [4.069, 2.093, 11.97], [12.997, 3.186, 6.114], [4.481, 0.726, 2.845]], "Se": [[4.161, 12.888, 3.213], [2.614, 7.056, 6.601], [2.527, 1.944, 3.643], [3.305, 7.702, 0.51], [12.854, 12.509, 6.14], [1.043, 6.182, 11.915], [0.182, 5.369, 1.968], [13.352, 1.276, 7.524], [2.162, 14.031, 6.482], [2.506, 10.955, 8.505], [9.853, 7.668, 10.056], [9.737, 2.909, 7.651], [7.639, 7.497, 10.825], [6.218, 5.043, 1.624], [1.878, 1.148, 12.62], [6.321, 3.356, 9.228], [2.112, 7.372, 10.246], [2.779, 2.582, 8.957], [0.235, 0.947, 10.957], [3.324, 4.28, 0.507], [3.629, 8.815, 11.5], [5.922, 14.002, 13.685], [14.272, 12.645, 13.319], [11.928, 8.618, 6.364], [5.563, 0.718, 5.022], [12.969, 12.521, 9.742], [9.398, 5.383, 14.308], [8.744, 9.043, 13.583], [12.851, 8.166, 2.756], [12.762, 13.468, 2.641], [7.944, 1.837, 2.23], [11.113, 11.41, 12.571], [11.624, 2.553, 10.516], [12.418, 5.516, 8.645], [13.817, 8.908, 7.797], [9.662, 7.085, 4.275], [1.271, 11.287, 1.647], [1.13, 10.254, 5.104], [12.436, 7.141, 13.871], [0.92, 3.965, 8.582], [4.631, 4.278, 5.995], [7.541, 12.082, 7.041], [10.328, 9.896, 9.491], [7.703, 2.194, 13.072], [10.452, 13.72, 8.575], [0.765, 4.068, 6.221], [5.8, 12.5, 10.229], [4.134, 9.634, 3.547], [12.891, 3.869, 11.952], [12.67, 1.385, 0.07], [9.681, 11.241, 4.029], [6.668, 3.595, 6.859], [8.344, 12.369, 0.935], [6.035, 10.643, 12.96], [5.289, 6.703, 3.074], [8.438, 4.314, 12.422], [3.427, 12.117, 1.124], [0.916, 3.975, 0.264], [10.567, 0.3, 0.304], [10.07, 9.997, 7.182], [1.959, 12.064, 10.486], [14.142, 9.608, 11.515], [6.37, 3.287, 3.268], [8.88, 9.469, 2.698], [14.221, 13.464, 4.498], [9.495, 0.638, 12.762], [4.612, 14.047, 8.915], [12.098, 3.615, 14.171], [4.389, 8.609, 6.556], [12.497, 11.205, 2.212], [4.106, 4.478, 11.739], [8.273, 14.201, 7.795], [9.473, 1.466, 3.924], [13.105, 2.368, 3.823], [7.602, 12.207, 4.709], [2.508, 9.294, 13.462], [11.226, 6.352, 2.715], [11.019, 3.194, 3.255], [4.186, 2.197, 14.438], [9.71, 5.396, 6.058], [7.96, 7.19, 0.327], [5.104, 8.923, 8.741], [6.391, 6.88, 8.97]]}}, "structure_relaxed_by_dft": {"cubic_cell_side_angstrom": 14.542, "positions_angstrom": {"As": [[14.339, 7.507, 0.992], [0.545, 8.051, 5.848], [10.269, 4.282, 9.562], [13.419, 7.241, 11.74], [9.996, 10.787, 0.805], [1.785, 9.282, 2.982], [0.592, 13.741, 9.405], [3.778, 12.94, 7.212], [12.615, 13.585, 12.02], [4.634, 12.373, 12.268], [3.401, 1.585, 5.449], [11.547, 14.537, 6.564], [7.754, 12.592, 13.194], [11.814, 5.795, 6.362], [4.185, 4.67, 9.482], [5.186, 8.674, 1.574], [13.144, 10.518, 13.424], [4.09, 2.206, 12.035], [12.96, 3.191, 6.027], [4.667, 0.478, 2.656]], "Se": [[4.455, 12.68, 3.057], [2.593, 7.017, 6.745], [2.471, 1.482, 3.284], [3.26, 7.766, 0.42], [12.97, 12.607, 6.255], [1.115, 6.223, 11.99], [0.212, 5.31, 2.013], [13.164, 1.416, 7.645], [2.078, 0.15, 6.978], [2.392, 11.212, 8.283], [9.932, 7.693, 10.091], [9.541, 3.006, 7.776], [7.742, 7.685, 10.958], [6.255, 5.031, 1.501], [1.905, 1.232, 12.702], [6.185, 3.316, 9.237], [2.128, 7.399, 10.272], [2.602, 2.843, 9.197], [0.258, 1.019, 11.029], [3.344, 4.309, 0.57], [3.593, 8.983, 11.486], [5.884, 14.072, 13.56], [14.44, 12.573, 13.24], [11.866, 8.57, 6.245], [5.512, 0.559, 4.966], [12.973, 12.749, 9.762], [9.534, 5.548, 14.498], [9.17, 9.141, 13.707], [12.898, 8.092, 2.821], [13.158, 13.412, 2.667], [7.907, 1.805, 2.252], [11.16, 11.621, 12.471], [11.58, 2.532, 10.596], [12.277, 5.518, 8.632], [13.707, 8.79, 7.753], [9.656, 6.883, 4.162], [1.371, 11.292, 1.634], [1.176, 10.226, 5.142], [12.552, 7.062, 13.968], [0.758, 4.15, 8.61], [4.231, 3.925, 6.112], [7.459, 12.187, 6.769], [10.564, 9.866, 9.465], [7.771, 2.374, 13.236], [10.315, 13.769, 8.498], [0.653, 4.118, 6.214], [5.848, 12.498, 10.184], [4.108, 9.489, 3.587], [12.924, 3.709, 12.079], [12.621, 1.343, 0.293], [10.042, 11.392, 4.052], [6.354, 3.48, 6.854], [8.152, 12.397, 0.985], [6.227, 10.665, 12.827], [5.224, 6.673, 2.932], [8.608, 4.468, 12.596], [3.687, 11.812, 1.02], [0.937, 3.954, 0.271], [10.476, 0.283, 0.498], [10.191, 10.026, 7.161], [1.931, 12.031, 10.428], [14.071, 9.538, 11.417], [6.245, 3.282, 3.128], [9.283, 9.573, 2.765], [14.39, 13.596, 4.66], [9.483, 0.74, 12.964], [4.618, 14.177, 9.065], [12.093, 3.55, 14.305], [4.432, 8.473, 6.574], [13.075, 11.113, 2.257], [4.209, 4.611, 11.89], [8.153, 14.245, 7.686], [9.366, 1.427, 4.008], [13.008, 2.261, 3.781], [7.92, 12.439, 4.481], [2.466, 9.404, 13.457], [11.361, 6.18, 2.744], [10.917, 3.156, 3.336], [4.221, 2.235, 14.492], [9.541, 5.226, 6.072], [8.12, 7.388, 0.401], [5.164, 8.972, 8.723], [6.414, 6.958, 9.199]]}}, "run_times": ["melt and quench on a learned NEP in LAMMPS, and an anneal on PET-MAD-S 1.6, 6 runs (97 to 104 atoms): 730 to 1,143 s each on 4 vCPUs (AMD EPYC, Intel Xeon).", "r²SCAN+rVV10 relaxation in VASP, 6 runs (97 to 104 atoms): 579 to 2,562 s each on 16 vCPUs (AMD EPYC, Intel Xeon).", "r²SCAN response to a field in VASP, with no result: 133 s on 16 vCPUs (AMD EPYC).", "r²SCAN+rVV10 elastic constants in VASP, 6 runs (97 to 104 atoms): 754 to 1,351 s each on 16 vCPUs (AMD EPYC, Intel Xeon).", "HSE06 levels in VASP, 4 runs (97 to 104 atoms): 149 to 448 s each on 16 vCPUs (AMD EPYC, Intel Xeon).", "r²SCAN optical spectrum in VASP, 4 runs (97 to 104 atoms): 390 to 677 s each on 16 vCPUs (AMD EPYC, Intel Xeon).", "r²SCAN response to a field in VASP, 3 runs (97 to 103 atoms): 2,154 to 2,893 s each on 16 vCPUs (AMD EPYC).", "r²SCAN+rVV10 force constants in VASP, 2 runs (97 to 103 atoms): 722 to 818 s each on 16 vCPUs (AMD EPYC)."]}